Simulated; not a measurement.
{"formula": "C2H12FFeN6O8S2", "space_group": "C2/c", "property": "relaxed structure and formation energy", "method": {"name": "r²SCAN+rVV10", "program": "dft", "known_error": "On molecular and organic crystals with hydrogen in our tests, none with a Hubbard U, it put 14 formation energies 0.1 eV per atom below their measured enthalpies, and made volumes 5% too small, on average. Its competing phases and elements may have used any of our builds. Put on one zero, their energies agreed within 0.13 meV per atom in nine of ten, but about one magnetic run in fifty ended in another state."}, "notes": ["The hull is built from a list of measured and predicted phases of these elements, in the same method. Most of those were relaxed by a learned potential and then loosely by DFT, which in a few left the potential's cell as it was.", "In our tests the cohesive energies of 22 transition metals missed by 0.4 eV per atom on average, and a compound carries its elements' errors in proportion.", "The formation energy leaves out zero-point energy, which matters with so much hydrogen, and in our tests those of compounds rich in N–H bonds lay 0.06 to 0.19 eV per atom below their measured enthalpies.", "The groups are judged by their atoms' distances, and leave out bonds to metals.", "A label such as O1 counts that element's sites, in the structure's order.", "Our list of phases has no other structure of this formula, so none was compared.", "Without a U, the gap in r²SCAN+rVV10 of a compound with moments on an open d shell can be several times too narrow.", "r²SCAN+rVV10 can choose the wrong magnetic order, or give one to a crystal that really has none."], "structure": {"cell": {"a": 10.88, "b": 15.784, "c": 7.032, "beta": 97.59}, "sites": [["Fe", "4a", 0, 0, 0], ["C", "8f", 0.0811, 0.3273, 0.0557], ["O", "8f", 0.123, 0.0873, 0.1152], ["O", "8f", 0.1334, 0.0813, 0.4611], ["O", "8f", 0.2077, 0.4879, 0.6971], ["O", "8f", 0.2199, 0.3347, 0.6834], ["N", "8f", 0.0187, 0.2563, 0.0059], ["N", "8f", 0.0341, 0.4015, 0.9929], ["N", "8f", 0.1896, 0.3247, 0.1666], ["H", "8f", 0.0452, 0.4036, 0.5992], ["H", "8f", 0.0673, 0.2611, 0.5666], ["H", "8f", 0.0522, 0.1988, 0.0507], ["H", "8f", 0.0873, 0.4538, 0.0197], ["H", "8f", 0.2223, 0.2688, 0.2244], ["H", "8f", 0.2325, 0.3798, 0.2086], ["S", "8f", 0.2114, 0.0856, 0.2998], ["F", "4e", 0, 0.9479, 0.25]], "relaxed_in": "r²SCAN+rVV10", "before_relaxation": {"source": "a measured one from the Crystallography Open Database", "space_group": "C2/c", "cell": {"a": 11.051, "b": 16.014, "c": 7.102, "beta": 99.47}, "sites": [["Fe", "4a", 0, 0, 0], ["C", "8f", 0.0824, 0.3273, 0.0563], ["O", "8f", 0.1215, 0.086, 0.12], ["O", "8f", 0.1317, 0.0796, 0.4621], ["O", "8f", 0.2094, 0.4842, 0.6844], ["O", "8f", 0.2278, 0.3349, 0.6729], ["N", "8f", 0.0199, 0.2582, 0.0096], ["N", "8f", 0.037, 0.3995, 0.9927], ["N", "8f", 0.1913, 0.3243, 0.1632], ["H", "8f", 0.036, 0.4008, 0.5657], ["H", "8f", 0.0471, 0.2626, 0.5397], ["H", "8f", 0.0523, 0.2072, 0.0456], ["H", "8f", 0.0811, 0.4437, 0.0156], ["H", "8f", 0.2166, 0.2774, 0.2139], ["H", "8f", 0.2279, 0.3746, 0.2083], ["S", "8f", 0.2081, 0.0858, 0.3074], ["F", "4e", 0, 0.9488, 0.25]]}}, "values": {"formation_energy_eV_per_atom": -0.897, "energy_above_hull_meV_per_atom": 30, "cohesive_energy_eV_per_atom": 4.24, "band_gap_eV": 1.78, "gap_is_direct": true, "least_direct_gap_eV": 1.78, "density_g_per_cm3": 2.15, "volume_Å3_per_atom": 9.35, "magnetic_order": "antiferromagnetic", "kind_of_order_is_decided_in_this_method": true, "net_moment_μB_per_formula_unit": 0.0, "covalent_groups_of_non_metals_per_formula_unit": {"CH6N3": 2, "SO4": 2}, "dimensions_of_bonding": 1, "is_polar": false, "nearest_neighbours_Å": {"N–H": 1.01, "C–N": 1.33, "O–S": 1.45, "Fe–F": 1.94}, "neighbours": {"Fe": "2 F at 1.94 Å and 4 O (2 at 1.98 and 2 at 2.02 Å) [FeF₂O₄ octahedron, angles 86 to 94°]", "C": "3 N at 1.33 Å", "O1 and O2": "1 S at 1.50 to 1.51 Å and 1 Fe at 1.98 to 2.02 Å (S–O–Fe 129 to 130°)", "O3 and O4": "1 S at 1.45 to 1.46 Å", "N1, N2 and N3": "2 H at 1.01 to 1.02 Å (120 to 121° apart) and 1 C at 1.33 Å", "H1, H2 and H6": "1 N at 1.01 Å, facing 1 O at 2.10 to 2.20 Å (N–H···O 142 to 151°)", "H3, H4 and H5": "1 N at 1.01 to 1.02 Å, facing 1 O at 1.84 to 1.95 Å (N–H···O 147 to 177°)", "S": "4 O at 1.45 to 1.51 Å", "F": "2 Fe at 1.94 Å (130° apart)"}, "shortest_distances_of_other_pairs_Å": {"Fe–Fe": 3.52}, "lowest_mixture_of_other_formulas": [{"formula": "(NH4)2SO4", "space_group": "Pna2_1", "share_of_atoms": 0.33, "formation_energy_eV_per_atom": -0.92, "structure_is_from": "the Materials Project"}, {"formula": "NH4HCO3", "space_group": "Pccn", "share_of_atoms": 0.301, "formation_energy_eV_per_atom": -0.965, "structure_is_from": "the Materials Project"}, {"formula": "N2", "space_group": "P4_2/mnm", "share_of_atoms": 0.101, "formation_energy_eV_per_atom": -0.047, "structure_is_from": "the Materials Project"}, {"formula": "CO2", "space_group": "Pa-3", "share_of_atoms": 0.097, "formation_energy_eV_per_atom": -1.384, "structure_is_from": "the Materials Project"}, {"formula": "(NH4)3FeF6", "space_group": "P2_12_12_1", "share_of_atoms": 0.089, "formation_energy_eV_per_atom": -1.286}, {"formula": "FeS2", "space_group": "Pnnm", "share_of_atoms": 0.061, "formation_energy_eV_per_atom": -0.57, "structure_is_from": "the Materials Project"}, {"formula": "FeOF", "space_group": "P4_2/m", "share_of_atoms": 0.021, "formation_energy_eV_per_atom": -2.144, "structure_is_from": "the Materials Project"}], "energy_above_that_mixture_meV_per_atom": 30}, "measured": ["Measured at an unlisted temperature: a = 11.051 Å, b = 16.014 Å, c = 7.102 Å and β = 99.47° (Chemistry of Materials, 2003; COD 4000229). The relaxed volume is 3.4% smaller. In the measured cell, the relaxed fractional coordinates put every atom but H within 0.13 Å of its measured place, and every H within 0.27 Å. A measured place of H is often rough, above all where it was found with X-rays, which hardly see H and put it too near the atom that it is bonded to.", "Measured: volume 9.69 Å³/atom (293 K, diffraction)."], "notes_on_the_results": {"notes": ["DFT reaches this structure both by itself and after a learned potential has taken the relaxation's first steps. No distortion of lower symmetry was looked for, except any that an order of spins or orbitals brings, so the crystal may be unstable against one.", "Through its 4 O and 2 F, Fe shares corners with 2 Fe (Fe–F–Fe 130°) and 4 S. Through its 3 N, C shares no corner. Through its 4 O, S shares corners with 2 Fe.", "The strongest bonds, judged by their lengths, form chains and separate CH₆N₃ groups, and the shortest contact between those is O–H at 1.84 Å. Between atoms other than H it is O–N at 2.82 Å.", "The formation energy is relative to ferromagnetic bcc Fe, graphite, O₂ molecules, N₂ molecules, H₂ molecules, orthorhombic S₈ and F₂ molecules.", "The FeS₂ in the mixture lies 7 meV per atom below its usual form, which is in space group Pa-3 (COD 7700358).", "The relaxed crystal is itself among the listed phases, and the Materials Project or the COD lists a sample in its space group.", "The band gap is direct, at the zone-boundary point k = (0, 1, 0.5). Here k is in the reciprocal axes of the conventional cell."]}, "run_times": {"relaxation_and_ground_state": ["The learned potential PET-OMat, first guess at the structure, which DFT may not use (64 atoms): 23 s on 4 vCPUs (AMD EPYC).", "r²SCAN+rVV10 single point, 10 runs: from 7 s (64 atoms, 12 k-points, light settings) to 27 s (128 atoms, 8 k-points, spin-polarised, light settings) on 16 vCPUs (AMD EPYC), summing to 2.4 min.", "r²SCAN+rVV10 relaxation, 5 runs (64 atoms, spin-polarised): from 35 s (12 k-points, 9 steps) to 73 s (24 k-points, 9 steps) on 16 vCPUs (AMD EPYC), summing to 4.3 min.", "r²SCAN+rVV10 single point with band energies, 2 runs (64 atoms, 72 k-points, spin-polarised): 66 s (bands at 31 k-points) and 1.7 min (bands at 78 k-points) on 16 vCPUs (AMD EPYC).", "Together these used 2.6 vCPU-hours."]}}